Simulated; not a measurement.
{"material": "amorphous Al₇₄Y₁₆B₁₀ oxynitride with 49% N", "family": "silicate glasses and oxynitrides", "design": {"base": "Al", "second": "Y", "second_percent": 16, "third": "B", "third_percent": 10, "fourth": null, "fourth_percent": 0, "nitrogen": 49}, "nominal_atomic_percent": {"Al": 33.56, "B": 4.54, "N": 26.78, "O": 27.87, "Y": 7.26}, "method": "One cell of this glass, which learned potentials quenched from the melt and DFT then relaxed. One cell's values scatter about the glass's. Springs kept the hot anions from pairing. So fast a quench leaves more disorder than a real glass has, and the composition may really crystallise or unmix. VASP then calculated the cells in r²SCAN+rVV10 at one k-point, without spin. A cell counts as relaxed if no force is over 0.15 eV/Å. A learned potential proposes how the ions follow a strain or a field, and directions in which it slides are pinned. That can leave one cell's modulus a fifth too high. The moduli are Voigt's averages, an upper bound. Neighbours are counted within 1.32 times the cation's usual distance to its three nearest anions, and their means are over the cations. The mean bond length averages each kind of bond's median. The formation energy is from the elements' crystals and molecules, whose runs had their own cutoff and k-meshes, with no correction. The electrons' responses are plain r²SCAN's. The spectrum is of independent electrons on a finer mesh, with the empty bands raised by HSE06's shift. Tauc's line is fitted where α is 30,000 to 200,000 per cm, and no gap is given where it ends well below the cells' lowest transitions. The index is at 633 nm, from ε∞ in a finite field, with that spectrum's dispersion.", "check_against_measurements": {"summary": "Against measurements on dense films and bulk glasses of oxides and oxynitrides, this method's mean error, and its root-mean-square error in a change, were: density 1% low and 5% (45 cases); Young's modulus 18% low and 21% (29 cases); index 1% high and 3% (34 cases); dielectric constant κ 3% low and 37% (76 cases); Tauc gap 13% low and 23% (31 cases, and 1 with no value). Over amorphous materials of all sorts, they were 1% high and 2% for 50 bond lengths, and 1% high and 13% for 53 coordination numbers. No formation energy or thermal conductivity was compared.", "properties": {"density": {"bar": "met", "least_change_taken_as_resolved": "12%"}, "Young's modulus": {"bar": "missed, with an error in a change of 21% (23% among films), against a bar of 11% and 64% for predicting no change", "least_change_taken_as_resolved": "26%"}, "refractive index": {"bar": "missed, with an error in a change of 4.1% among films, against a bar of 3.5% and 19% for predicting no change", "least_change_taken_as_resolved": "7%"}, "dielectric constant κ": {"bar": "missed, with an error in a change of 37% (45% among films), against a bar of 15% and 90% for predicting no change", "least_change_taken_as_resolved": "57%"}, "Tauc gap": {"bar": "missed, with an error in a change of 23%, against a bar of 9% and 39% for predicting no change", "least_change_taken_as_resolved": "26%"}, "mean bond length": {"bar": "missed, with an error in a change of 2.7% among films, against a bar of 2% and 22% for predicting no change", "least_change_taken_as_resolved": "4%"}, "mean coordination number": {"bar": "missed, with an error in a change of 13% (15% among films), against a bar of 10% and 69% for predicting no change", "least_change_taken_as_resolved": "17%"}}}, "caution": "Some of these results are doubtful; see the notes after them.", "atoms_in_the_cell": {"Al": 33, "B": 4, "N": 26, "O": 27, "Y": 7}, "density_g_per_cm3": 3.592, "youngs_modulus_gpa": 180.292, "mean_coordination": 4.523, "mean_bond_length_angstrom": 1.952, "formation_energy_ev_per_atom": -2.317, "static_dielectric_constant": 12.31, "refractive_index": 1.979, "tauc_gap_ev": 3.874, "bulk_modulus_gpa": 133.005, "shear_modulus_gpa": 70.754, "electronic_dielectric_constant": 3.789, "hse06_gap_between_levels_at_gamma_ev": 3.484, "failures": [], "structure_from_the_learned_potential": {"cubic_cell_side_angstrom": 10.328, "positions_angstrom": {"Al": [[6.666, 4.769, 4.522], [0.992, 2.097, 2.502], [0.979, 7.625, 3.437], [5.328, 3.325, 2.569], [3.287, 5.327, 6.65], [3.495, 0.36, 1.538], [4.074, 2.756, 8.423], [7.758, 5.161, 1.816], [1.529, 1.247, 9.577], [5.894, 5.111, 7.54], [1.45, 8.779, 0.732], [9.067, 2.685, 0.198], [3.018, 3.241, 0.765], [9.647, 10.208, 1.427], [9.664, 8.906, 8.927], [0.272, 9.44, 6.014], [5.351, 5.065, 0.094], [8.572, 5.657, 9.404], [5.149, 7.348, 5.514], [4.966, 0.207, 6.873], [7.282, 1.128, 8.229], [1.114, 3.926, 8.888], [8.534, 0.964, 5.865], [6.556, 10.255, 1.67], [5.89, 1.942, 0.135], [8.168, 2.432, 2.896], [8.738, 3.938, 6.997], [2.948, 0.024, 4.411], [9.862, 4.718, 4.011], [4.35, 3.035, 5.581], [4.386, 10.262, 9.283], [2.34, 6.108, 0.769], [2.428, 4.685, 3.432]], "B": [[8.207, 7.858, 0.813], [7.471, 9.138, 6.042], [2.664, 8.04, 5.264], [7.656, 6.58, 6.514]], "N": [[5.816, 6.384, 4.077], [9.722, 4.69, 8.333], [3.976, 8.642, 4.921], [8.725, 7.559, 9.873], [5.653, 3.25, 4.361], [4.634, 3.313, 10.172], [2.265, 2.465, 8.314], [2.283, 6.422, 2.711], [2.414, 6.829, 5.938], [6.899, 7.81, 6.113], [5.337, 1.281, 8.398], [8.179, 4.306, 3.388], [7.353, 5.165, 6.275], [6.593, 5.654, 9.152], [6.768, 0.036, 6.277], [5.138, 0.112, 0.552], [2.199, 1.617, 1.055], [7.679, 6.966, 1.732], [1.581, 7.342, 10.061], [3.89, 1.186, 5.734], [0.475, 8.522, 7.546], [6.531, 1.863, 2.015], [9.528, 1.695, 1.81], [0.886, 3.72, 3.363], [1.545, 8.907, 4.752], [4.599, 3.934, 7.149]], "O": [[0.223, 8.806, 2.18], [3.603, 3.777, 2.387], [8.117, 1.429, 4.287], [2.892, 9.059, 1.714], [2.949, 4.163, 5.158], [4.734, 9.071, 8.014], [9.989, 4.123, 5.726], [6.093, 4.64, 1.649], [7.563, 2.007, 9.782], [10.272, 0.851, 6.2], [8.074, 9.396, 1.153], [8.694, 4.435, 0.511], [8.101, 2.265, 7.068], [8.532, 6.924, 7.472], [8.759, 9.279, 5.47], [2.008, 5.255, 7.885], [0.121, 2.392, 9.563], [6.337, 9.303, 3.125], [0.238, 9.983, 10.21], [4.058, 0.653, 3.131], [9.971, 6.569, 4.207], [8.128, 9.868, 8.521], [1.874, 4.465, 0.213], [4.163, 6.287, 0.589], [1.596, 1.181, 3.921], [2.649, 10.076, 9.355], [4.78, 6.482, 7.064]], "Y": [[6.737, 7.963, 8.587], [2.556, 7.938, 8.248], [7.761, 7.714, 3.738], [5.88, 0.91, 4.249], [0.312, 6.259, 6.8], [1.326, 2.483, 5.65], [4.404, 7.486, 2.579]]}}, "structure_relaxed_by_dft": {"cubic_cell_side_angstrom": 10.283, "positions_angstrom": {"Al": [[6.606, 4.786, 4.494], [0.952, 2.132, 2.512], [1.083, 7.632, 3.402], [5.303, 3.302, 2.537], [3.305, 5.315, 6.596], [3.494, 0.329, 1.566], [4.039, 2.664, 8.328], [7.676, 5.166, 1.773], [1.472, 1.208, 9.552], [5.897, 5.056, 7.489], [1.508, 8.793, 0.672], [8.981, 2.648, 0.179], [2.985, 3.193, 0.763], [9.621, 10.167, 1.418], [9.635, 8.822, 8.873], [0.299, 9.404, 5.988], [5.313, 4.977, 0.019], [8.56, 5.607, 9.346], [5.103, 7.352, 5.55], [4.773, 10.251, 6.735], [7.164, 1.05, 8.112], [1.093, 3.909, 8.851], [8.519, 0.954, 5.839], [6.55, 10.23, 1.695], [5.85, 1.881, 0.101], [8.125, 2.452, 2.883], [8.709, 3.904, 6.93], [2.878, 0.165, 4.455], [9.825, 4.724, 3.949], [4.31, 3.058, 5.533], [4.361, 10.172, 9.275], [2.295, 6.073, 0.752], [2.423, 4.68, 3.393]], "B": [[8.131, 7.835, 0.812], [7.437, 9.108, 6.049], [2.727, 8.137, 5.379], [7.649, 6.561, 6.485]], "N": [[5.723, 6.403, 4.081], [9.707, 4.664, 8.257], [4.043, 8.873, 5.408], [8.711, 7.492, 9.864], [5.621, 3.257, 4.329], [4.59, 3.238, 10.097], [2.21, 2.413, 8.244], [2.364, 6.411, 2.666], [2.496, 6.832, 5.856], [6.891, 7.771, 6.079], [5.243, 1.19, 8.321], [8.111, 4.344, 3.361], [7.342, 5.149, 6.225], [6.611, 5.553, 9.096], [6.699, 0.028, 6.278], [5.127, 0.096, 0.584], [2.167, 1.569, 1.071], [7.481, 6.977, 1.706], [1.496, 7.296, 10.029], [3.777, 1.282, 5.762], [0.526, 8.459, 7.499], [6.497, 1.87, 2.003], [9.463, 1.691, 1.803], [0.851, 3.835, 3.138], [1.634, 8.934, 4.728], [4.576, 3.908, 7.116]], "O": [[0.291, 8.816, 2.169], [3.585, 3.735, 2.366], [8.076, 1.456, 4.278], [2.947, 8.959, 1.702], [2.914, 4.181, 5.117], [4.727, 8.904, 8.131], [9.961, 4.088, 5.652], [6.003, 4.657, 1.626], [7.5, 1.943, 9.688], [10.242, 0.845, 6.239], [8.047, 9.359, 1.153], [8.623, 4.4, 0.501], [8.042, 2.249, 7.025], [8.53, 6.905, 7.448], [8.733, 9.27, 5.45], [2.015, 5.241, 7.822], [0.106, 2.392, 9.532], [6.317, 9.281, 3.152], [0.221, 9.952, 10.134], [4.015, 0.628, 3.165], [9.981, 6.585, 4.172], [8.092, 9.769, 8.45], [1.883, 4.43, 0.173], [4.13, 6.249, 0.413], [1.538, 1.288, 3.97], [2.618, 9.977, 9.404], [4.789, 6.434, 7.069]], "Y": [[6.71, 7.891, 8.579], [2.594, 7.795, 8.258], [7.747, 7.707, 3.74], [5.843, 0.927, 4.279], [0.33, 6.233, 6.696], [1.396, 2.452, 5.864], [4.539, 7.347, 2.36]]}}, "notes_on_the_results": {"known_limit": "Over the 6 cells of amorphous Al₇₄Y₁₆B₁₀ oxynitride with 49% N, 5 of the 26 B atoms have only two neighbours. The learned potential's fast quench often leaves such atoms, so boron's coordination here, and the properties that depend on it, needn't be a real glass's."}, "run_times": ["melt and quench on the learned potential PET-MAD-S 1.6 (with VASP's single points, to correct its pressure), 6 runs (97 atoms): 5,941 to 8,446 s each on 4 vCPUs (AMD EPYC).", "r²SCAN+rVV10 relaxation in VASP, 6 runs (97 atoms): 271 to 492 s each on 16 vCPUs (AMD EPYC).", "r²SCAN response to a field in VASP, 4 runs (97 atoms): 723 to 1,318 s each on 16 vCPUs (AMD EPYC, Intel Xeon).", "r²SCAN+rVV10 force constants in VASP, 4 runs (97 atoms): 376 to 668 s each on 16 vCPUs (AMD EPYC, Intel Xeon).", "r²SCAN+rVV10 elastic constants in VASP, 6 runs (97 atoms): 492 to 948 s each on 16 vCPUs (AMD EPYC, Intel Xeon).", "HSE06 levels in VASP, 4 runs (97 atoms): 125 to 189 s each on 16 vCPUs (AMD EPYC, Intel Xeon).", "r²SCAN optical spectrum in VASP, 4 runs (97 atoms): 382 to 626 s each on 16 vCPUs (AMD EPYC)."]}